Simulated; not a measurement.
{"series": "Capture at the levels of As_Si–N_O in α-quartz SiO₂", "what_changes": "the charge", "about": "These values are gathered from the members' own records, and the series may have further members that aren't given here. A pair of members is compared in the methods that have both. The methods disagree on it if two put it in opposite orders, each by more than any stated margin, and it's otherwise too close to tell if one is within that margin. Signs are counted likewise. A percentage is null where the mean size is within the margin. Agreement between methods doesn't show that they're right.", "quantities": [{"quantity": "the level above the valence band, in eV", "methods_and_checks": ["DFT, in supercells of 120 to 224 sites, with the screened hybrid HSE06, r²SCAN with 1/ε∞ of exact exchange (DD-r²SCAN), the middle-range hybrid HISS and plain r²SCAN. Each has its own band edges and its own curves, along the line between the two charges' minima. A small v is a vacancy. HSE06's levels passed their lab check, missing 55 measured ones, mostly in Si, Ge and GaN, by 0.13 eV on average (10% of the gap), while HISS's and r²SCAN's failed it. HSE06's differences within a host missed by 0.14 eV, nearly their own mean size, its only three in oxides were about 0.4 eV too shallow, and no gate oxide or silicon nitride was checked."], "members": [{"member": "(+1/0)", "note": "Its own record has further notes.", "HSE06": 1.6, "DD-r²SCAN": 3.38, "HISS": 2.3}, {"member": "(0/-1)", "note": "-1 is never the stable charge. Its own record has further notes.", "HSE06": 6.35, "DD-r²SCAN": 8.28, "HISS": 7.3, "r²SCAN": 5.29}]}, {"quantity": "the mean of the two charges' relaxation energies, in eV", "methods_and_checks": ["DFT, in supercells of 120 to 224 sites, with the screened hybrid HSE06, r²SCAN with 1/ε∞ of exact exchange (DD-r²SCAN), the middle-range hybrid HISS and plain r²SCAN. Each has its own band edges and its own curves, along the line between the two charges' minima. A small v is a vacancy. These missed their lab check: 20 in HSE06, mostly in GaN, were too large by 0.17 eV on average (53% of their mean), as an offset and not a factor, though changes within a host were good to 28%."], "members": [{"member": "(+1/0)", "note": "Its own record has further notes. r²SCAN's rests on an extended curve.", "HSE06": 1.32, "DD-r²SCAN": 1.44, "HISS": 1.42, "r²SCAN": 1.21}, {"member": "(0/-1)", "note": "-1 is never the stable charge. Its own record has further notes. HSE06's, DD-r²SCAN's, HISS's and r²SCAN's rest on an extended curve.", "HSE06": 2.7, "DD-r²SCAN": 3.16, "HISS": 3.11, "r²SCAN": 2.51}], "agreement": {"margin": 0.03, "all methods": {"on_each_member's_sign": {"disagree": 0}, "on_each_pair's_order": {"disagree": 0}}, "DD-r²SCAN against HSE06": {"on_each_member's_sign": {"disagree": 0}, "on_each_pair's_order": {"disagree": 0}, "mean_difference": 0.29, "mean_absolute_difference_as_percent_of_the_mean_size": 14.4, "mean_absolute_difference_in_changes_between_members_as_percent_of_their_mean_size": 24.6}, "HISS against HSE06": {"on_each_member's_sign": {"disagree": 0}, "on_each_pair's_order": {"disagree": 0}, "mean_difference": 0.255, "mean_absolute_difference_as_percent_of_the_mean_size": 12.7, "mean_absolute_difference_in_changes_between_members_as_percent_of_their_mean_size": 22.5}, "r²SCAN against HSE06": {"on_each_member's_sign": {"disagree": 0}, "on_each_pair's_order": {"disagree": 0}, "mean_difference": -0.15, "mean_absolute_difference_as_percent_of_the_mean_size": 7.5, "mean_absolute_difference_in_changes_between_members_as_percent_of_their_mean_size": 5.8}}}, {"quantity": "the classical barrier to capturing a hole, in eV, where the level is in the gap and the curves give one under 2.5", "methods_and_checks": ["DFT, in supercells of 120 to 224 sites, with the screened hybrid HSE06, r²SCAN with 1/ε∞ of exact exchange (DD-r²SCAN), the middle-range hybrid HISS and plain r²SCAN. Each has its own band edges and its own curves, along the line between the two charges' minima. A small v is a vacancy. These missed their lab check: half of 16 in HSE06 were 0.12 to 2.3 eV where the measured activation energy is under 0.09, so a high one doesn't show that the real capture is slow."], "members": [{"member": "(+1/0)", "note": "Its own record has further notes. r²SCAN's rests on an extended curve.", "HSE06": 0.02, "r²SCAN": 0.03}, {"member": "(0/-1)", "note": "-1 is never the stable charge. Its own record has further notes. HSE06's is over 2.5."}]}]}